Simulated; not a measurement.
{"formula": "Ca3GeI8", "space_group": "R-3m", "property": "relaxed structure and formation energy", "method": {"name": "r²SCAN+rVV10", "program": "our DFT code", "known_error": "On layered crystals in our tests, it missed measured formation enthalpies by 0.08 eV per atom and volumes by 1.9% on average. Its competing phases and elements may have used any of our builds. Put on one zero, their energies agreed within 0.13 meV per atom in nine of ten, but about one magnetic run in fifty ended in another state."}, "notes": ["The values with spin–orbit coupling rest on a further run, with no atom moved. All the others leave it out. In our tests on six compounds, our DFT code and VASP differed by 0.01 eV per atom on average in the coupling's effect on the formation energy.", "The hull is built from a list of measured and predicted phases of these elements, in the same method. Most of those were relaxed by a learned potential and then loosely by DFT, which in a few left the potential's cell as it was.", "A label such as I1 counts that element's sites, in the structure's order.", "The formation energy is relative to fcc Ca, diamond Ge and solid I₂.", "The gap of a halide in r²SCAN+rVV10 is typically 25 to 35% too narrow, by our tests."], "structure": {"cell": {"a": 8.832, "c": 20.951}, "sites": [["Ca", "9d", 0.5, 0, 0.5], ["Ge", "3b", 0, 0, 0.5], ["I", "6c", 0, 0, 0.2517], ["I", "18h", 0.1617, 0.8383, 0.5835]], "relaxed_in": "r²SCAN+rVV10", "before_relaxation": {"source": "a calculated one from the Alexandria database", "space_group": "C2/m", "cell": {"a": 15.554, "b": 8.98, "c": 9.407, "beta": 123.94}, "sites": [["Ca", "2a", 0, 0, 0], ["Ca", "4e", 0.25, 0.25, 0], ["Ge", "2b", 0, 0.5, 0], ["I", "4i", 0.244, 0, 0.2287], ["I", "4i", 0.263, 0, 0.7767], ["I", "8j", 0.0054, 0.2575, 0.7767]]}}, "values": {"formation_energy_eV_per_atom": -1.458, "energy_above_hull_meV_per_atom": 6, "cohesive_energy_eV_per_atom": 3.32, "band_gap_eV": 2.98, "gap_is_direct": false, "least_direct_gap_eV": 3.25, "density_g_per_cm3": 4.25, "volume_Å3_per_atom": 39.31, "magnetic_order": "none", "formation_energy_with_spin_orbit_eV_per_atom": -1.44, "band_gap_with_spin_orbit_eV": 2.9, "least_direct_gap_with_spin_orbit_eV": 3.12, "dimensions_of_bonding": 2, "is_polar": false, "nearest_neighbours_Å": {"Ge–I": 3.03, "Ca–I": 3.11}, "neighbours": {"Ca": "6 I (2 at 3.11 and 4 at 3.12 Å) [CaI₆ octahedron, angles 87 to 93°]", "Ge": "6 I at 3.03 Å [GeI₆ octahedron]", "I1": "3 Ca at 3.11 Å", "I2": "1 Ge at 3.03 Å and 2 Ca at 3.12 Å"}, "lowest_mixture_of_other_formulas": [{"formula": "CaI2", "space_group": "P-3m1", "share_of_atoms": 0.75, "formation_energy_eV_per_atom": -1.849, "structure_is_from": "the Materials Project"}, {"formula": "GeI2", "space_group": "R-3m", "share_of_atoms": 0.25, "formation_energy_eV_per_atom": -0.307, "structure_is_from": "the Materials Project"}], "energy_above_that_mixture_meV_per_atom": 6}, "notes_on_the_results": {"notes": ["DFT reaches this structure both by itself and after a learned potential has taken the relaxation's first steps. No distortion of lower symmetry was looked for, except any that an order of spins or orbitals brings, so the crystal may be unstable against one.", "The crystal's relaxation began in space group C2/m with 12 atoms in the primitive cell, and ended within 0.03 Å of the higher symmetry of space group R-3m.", "Through its 6 I, Ca shares edges with 4 Ca and 2 Ge. Through its 6 I, Ge shares edges with 6 Ca.", "The strongest bonds, judged by their lengths, form layers, and the shortest contact between those is I–I at 4.25 Å.", "No other structure of this formula was found to lie lower.", "No moments survive from a start with parallel spins.", "The band gap is indirect, from the zone-boundary point k = (0, 0.5, 1) to the zone-boundary point k = (0, 0, 1.5). The least direct gap lies at the zone-boundary point k = (0.5, 0, 0.5). Here k is in the reciprocal axes of the conventional cell."]}, "run_times": {"relaxation_and_ground_state": ["The learned potential PET-MAD, first guess at the structure, which DFT may not use (12 atoms): 9 s on 4 vCPUs (AMD EPYC).", "Our DFT code, r²SCAN+rVV10 single point, 3 runs (12 atoms): from 16 s (16 k-points) to 35 s (24 k-points, spin-polarised) on 4 vCPUs (Intel Xeon), summing to 80 s.", "Our DFT code, r²SCAN+rVV10 relaxation, 4 runs (12 atoms): from 6 s (16 k-points, 2 steps) to 18 s (96 k-points, 2 steps) on 16 vCPUs (Intel Xeon), summing to 52 s.", "Our DFT code, r²SCAN+rVV10 single point with band energies, 3 runs (12 atoms, 24 k-points): from 11 s (bands at 30 k-points) to 34 s (bands at 93 k-points) on 16 vCPUs (Intel Xeon), summing to 78 s.", "Our DFT code, r²SCAN+rVV10+SOC single point with band energies (12 atoms, 16 k-points, bands at 9 k-points): 23 s on 16 vCPUs (Intel Xeon).", "Together these used 47 vCPU-minutes."]}}